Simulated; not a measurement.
{"formula": "GdFeGeO5", "space_group": "Pbam", "property": "Mössbauer parameters", "of": {"nucleus": "155Gd"}, "method": {"name": "r²SCAN", "program": "dft", "known_error": "In our tests its isomer shifts missed 17 measured ones by 0.02 mm/s on average, of a range of 0.7."}, "notes": ["The parameters are for atoms at rest. Velocities are for the γ ray of 86.5 keV. They are calculated without the U, on the structure and in the magnetic order that r²SCAN+U gave. The coupling is eQVzz, for the ground level's tabulated quadrupole moment Q of +1270 mb (Stone, IAEA, INDC(NDS)-0833, 2021).", "The isomer shift is against a source in SmPd₃, from the density at the nucleus by a straight line that is fitted to the measured shifts of 17 sites. Thirteen of those sites are in closely related silicides, and none is in an oxide. In our tests on three metals, Vzz was 0.4 to 1.6 times the measured one.", "Spin–orbit coupling is left out, which can move the gradients at and beside Gd. In our tests it moved some heavy elements' by next to nothing, and Bi's in Bi₂Se₃ by over half.", "The gradients are those of the magnetic state, whose order, uneven filling of the orbitals or slight distortion can give a site a gradient or an asymmetry that the structure's symmetry forbids.", "The remaining notes are on the crystal's structure and ground state.", "In our tests on oxides, the gap in r²SCAN with a U missed measured ones by 0.5 eV on average, and was about as often too wide as too narrow.", "r²SCAN+U can choose the wrong magnetic order, or give one to a crystal that really has none."], "caution": "The crystal's structure or ground state is in some doubt; see the notes after the results.", "structure": {"cell": {"a": 7.44, "b": 8.556, "c": 5.762}, "sites": [["Gd", "4g", 0.1424, 0.3249, 0], ["Fe", "4e", 0, 0, 0.2515], ["Ge", "4h", 0.1144, 0.642, 0.5], ["O", "4f", 0, 0.5, 0.2905], ["O", "4g", 0.1712, 0.0524, 0], ["O", "4h", 0.1626, 0.077, 0.5], ["O", "8i", 0.1061, 0.7801, 0.256]], "relaxed_in": "r²SCAN+U (U = 2.5 eV on Fe)", "starting_structure": "a guess, made by putting other elements into another crystal's structure, and relaxing or resizing it with learned potentials"}, "values": {"sites": {"Gd": {"isomer_shift_mm_per_s": 0.58, "quadrupole_coupling_mm_per_s": 5.38, "Vzz_1e21_V_per_m2": 12.2, "asymmetry": 0.79, "Vzz_axis": "along c"}}}, "ground_state": {"method": "r²SCAN+U", "program": "dft", "energy_above_hull_meV_per_atom": 12, "magnetic_order": "antiferromagnetic"}, "notes_on_the_results": {"notes": ["No hyperfine field is given, since in our tests at Eu and Gd its contact part was 3 to 8 times the whole measured field.", "The remaining notes are on the crystal's structure and ground state.", "In rougher runs, whose k-points may differ, another magnetic order lies only 0.5 meV per Gd or Fe atom above the one that is given, and has a gap in r²SCAN+U that is about 0.6 eV wider."]}, "run_times": {"this_property": ["r²SCAN single point, 2 runs (32 atoms, spin-polarised): 38 s (24 k-points) and 38 s (120 k-points) on 16 vCPUs (Intel Xeon).", "r²SCAN single point with electric field gradients, 2 runs (32 atoms, 120 k-points, spin-polarised): 88 s to 2.2 min each on 16 vCPUs (Intel Xeon).", "Together these used 78 vCPU-minutes."]}}